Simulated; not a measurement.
{"formula": "Ca3Ni6PdB2", "space_group": "R-3m", "property": "electron–phonon coupling and superconductivity", "method": {"name": "Harmonic phonons and their coupling to the electrons by linear response in r²SCAN, without spin–orbit coupling, and then the isotropic Eliashberg equations, with an assumed μ* of 0.13, the conventional value (arXiv:cond-mat/9604124), which we take at the phonons' root mean square energy", "program": "dft", "known_error": "In our tests on 39 superconductors it gave 0.3 to 5.5 times the measured transition temperature, and typically 1.3 times, on 20 its λ was typically 1.5 times the value inferred from experiment, and a few metals that hardly superconduct, or don't, got transitions of up to 12 K."}, "notes": ["The mesh of phonons stands for a supercell 14 Å wide. The electrons' smearing of 0.4 eV, with which the phonons were calculated, can hide a weak charge-density wave. For the sums over the Fermi surface, the phonons and their coupling were interpolated onto a much denser mesh.", "With an eighth of the points on the mesh for the Fermi surface, λ comes out within 1%. The full mesh's density of states is within 3% of the converged one. The phonons' own mesh wasn't refined. At q = (0, 0, 1.5) and q = (0.5, 0, 0.5) in the reciprocal axes of the cell that is given, where a distortion would double the primitive cell, the phonons are merely interpolated, so an instability there could be missed.", "A transition temperature of zero means that none was found down to 0.1 K."], "values": {"electron_phonon_coupling_lambda": 0.12, "lambda_by_the_element_that_moves": {"Ca": 0.03, "Ni": 0.06, "Pd": 0.01, "B": 0.02}, "three_lowest_branches_share_of_lambda_percent": 15, "most_strongly_coupled_share_of_the_zone_that_gives_half_of_lambda_percent": 41, "superconducting_temperature_K": 0.0, "superconducting_temperature_at_other_mu_star_K": {"0.10": 0, "0.16": 0}, "superconducting_temperature_anisotropic_K": 0.0, "sommerfeld_coefficient_with_phonon_enhancement_mJ_per_K2_per_mol_of_formula_units": 6.6, "states_of_both_spins_at_fermi_level_per_eV_per_atom": 0.21, "plasma_energy_eV": 2.6, "root_mean_square_fermi_speed_1e6_m_per_s": 0.41, "coupling_weighted_logarithmic_mean_phonon_energy_meV": 24, "coupling_weighted_root_mean_square_phonon_energy_meV": 36, "lambda_times_mean_square_phonon_energy_meV2": 160, "phonon_energy_below_which_half_of_lambda_lies_meV": 22, "highest_phonon_energy_meV": 78}, "structure": {"cell": {"a": 5.12, "c": 21.647}, "sites": [["Ca", "3a", 0, 0, 0], ["Ca", "6c", 0, 0, 0.1435], ["Ni", "18h", 0.1642, 0.8358, 0.3957], ["Pd", "3b", 0, 0, 0.5], ["B", "6c", 0, 0, 0.3314]], "relaxed_in": "r²SCAN", "starting_structure": "a calculated one from the Open Quantum Materials Database"}, "ground_state": {"method": "r²SCAN", "program": "dft", "energy_above_hull_meV_per_atom": 0, "magnetic_order": "none"}, "run_times": {"this_property": ["r²SCAN single point, 2 runs (12 atoms): 10 s (108 k-points) and 45 s (675 k-points) on 4 vCPUs (Intel Xeon).", "r²SCAN relaxation (12 atoms, 256 k-points, 2 steps): 6 s on 16 vCPUs (AMD EPYC).", "r²SCAN DFPT electron–phonon coupling with its ground state, Boltzmann resistivity and Eliashberg equations (12 atoms, 128 k-points, 16-point q-mesh, 3,456-point fine k- and q-mesh): 22 min on 60 vCPUs (Intel Xeon).", "Together these used 22 vCPU-hours."]}}